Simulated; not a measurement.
{"formula": "Sc2Fe5GeB2", "space_group": "P4/mbm", "property": "Bader charges", "method": {"name": "r²SCAN, with Bader's analysis of the density", "program": "our DFT code", "known_error": "In our tests on over 100 crystals, our DFT code's and VASP's mean charges of an element differed by 0.01 e in the median, and by about 0.3 e at most, in perchlorates, where our DFT code's match a calculation with all the electrons."}, "notes": ["Sites are numbered by element in the order of the structure's list, and are given only where an element's atoms differ by 0.05 e or more.", "A Bader charge is not an oxidation state: in a salt it's usually smaller, and in an alloy it also counts how the atoms share the space.", "Our own script averages the atoms' charges, and gives any maximum of the density on a bond between two like atoms of a non-metal or metalloid to those atoms.", "Electrons between the atoms, as in an electride, count as an atom's unless the density has a maximum there.", "The remaining notes are on the crystal's structure and ground state.", "r²SCAN puts the magnetic metals Cr, Fe and Co too low in energy beside many of their compounds, so one that has been made can seem unstable, most of all where that element is among its competing phases.", "r²SCAN can give a metal moments that are too large, or that the real one lacks, and can choose the wrong order."], "structure": {"cell": {"a": 8.595, "c": 3.196}, "sites": [["Sc", "4g", 0.1789, 0.6789, 0], ["Fe", "2c", 0, 0.5, 0.5], ["Fe", "8j", 0.0654, 0.223, 0.5], ["Ge", "2a", 0, 0, 0], ["B", "4g", 0.382, 0.882, 0]], "relaxed_in": "r²SCAN", "starting_structure": "a calculated one from the Alexandria database"}, "values": {"mean_charges_e": {"Sc": 1.5, "Fe": -0.11, "Ge": -0.6, "B": -0.93}, "charges_of_unlike_sites_e": {"Fe1": -0.05, "Fe2": -0.12}, "mean_basin_volumes_Å3": {"Sc": 9.7, "Fe": 12.4, "Ge": 16.9, "B": 9.8}}, "ground_state": {"method": "r²SCAN", "program": "our DFT code", "energy_above_hull_meV_per_atom": 227, "magnetic_order": "ferromagnetic"}, "run_times": {"this_property": ["Our DFT code, r²SCAN single point with Bader charges (20 atoms, 400 k-points, spin-polarised): 80 s on 16 vCPUs (Intel Xeon)."]}}